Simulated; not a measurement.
{"formula": "Mg30MnVO32", "space_group": "P4/mmm", "property": "magnetic ground state among collinear orders", "method": {"name": "r²SCAN+U (U = 1.7 eV on Mn and 1 eV on V)", "program": "dft", "known_error": "On oxides and halides with a U in our tests, it told rightly whether a magnet has a net moment or is an antiferromagnet in 158 of 184, missed measured ordered moments by 0.3 μB on average, and gave an order to 10 of 11 that really have none. Its competing phases and elements may have used any of our builds. Put on one zero, their energies agreed within 0.13 meV per atom in nine of ten, but about one magnetic run in fifty ended in another state."}, "notes": ["The moments are spins alone, and a site's is that within a sphere whose radius is about 0.4 of its atom's shortest bond.", "A label such as O1 counts that element's sites, in the structure's order.", "In our tests on oxides, the gap in r²SCAN with a U missed measured ones by 0.5 eV on average, and was about as often too wide as too narrow."], "caution": "Some of these results are doubtful; see the notes after them.", "structure": {"cell": {"a": 8.437, "c": 8.437}, "sites": [["Mg", "1a", 0, 0, 0], ["Mg", "1c", 0.5, 0.5, 0], ["Mg", "2e", 0, 0.5, 0.5], ["Mg", "2f", 0, 0.5, 0], ["Mg", "4j", 0.2501, 0.2501, 0], ["Mg", "4k", 0.2505, 0.2505, 0.5], ["Mg", "8s", 0.251, 0, 0.249], ["Mg", "8t", 0.2496, 0.5, 0.2495], ["Mn", "1b", 0, 0, 0.5], ["V", "1d", 0.5, 0.5, 0.5], ["O", "2g", 0, 0, 0.2433], ["O", "2h", 0.5, 0.5, 0.2454], ["O", "4i", 0, 0.5, 0.2486], ["O", "4l", 0.2507, 0, 0], ["O", "4m", 0.2561, 0, 0.5], ["O", "4n", 0.2498, 0.5, 0], ["O", "4o", 0.2462, 0.5, 0.5], ["O", "8r", 0.25, 0.25, 0.2503]], "relaxed_in": "r²SCAN+U (U = 1.7 eV on Mn and 1 eV on V)", "starting_structure": "a calculated one from the Materials Project"}, "values": {"magnetic_order": "ferrimagnetic", "kind_of_order_is_decided_in_this_method": false, "net_moment_μB_per_formula_unit": 2.0, "magnetisation_T": 0.039, "site_moments_μB": {"Mn": 4.2, "V": -2.23, "O1": 0.04, "O5": 0.04}, "list_of_orders": [{"order": "spins opposed in all of the Mn–V pairs at 5.97 Å and all of the Mn–Mn pairs at 8.44 Å", "energy_meV_per_magnetic_atom": -0.7}, {"order": "the ground state's order (spins opposed in all of the Mn–V pairs at 5.97 Å and none of the Mn–Mn pairs at 8.44 Å)", "energy_meV_per_magnetic_atom": -0.7}, {"order": "spins opposed in half of the Mn–V pairs at 5.97 Å and none of the Mn–Mn pairs at 8.44 Å", "energy_meV_per_magnetic_atom": -0.3}, {"order": "parallel spins", "energy_meV_per_magnetic_atom": 0}]}, "ground_state": {"method": "r²SCAN+U", "program": "dft", "energy_above_hull_meV_per_atom": 10}, "notes_on_the_results": {"notes": ["By their coarse meshes of k-points, the list's energies can be several meV off.", "The lowest orders that were compared lie within 1 meV per magnetic atom of each other, so in this method the crystal would order only below about 10 K, if at all, unless other pairs of spins couple more strongly.", "The lowest calculated mixture of competing phases rests on the fitted energy of Mn, with which that metal's compounds are usually off by 0.1 eV for each of its atoms, and seldom by over 0.3. Alloys and other metal-rich compounds of Mn are left out in r²SCAN+U, and one of them might lower the mixture.", "The magnetic order is undecided, since the lowest states are too close to rank with confidence. One of them has opposed spins and no net moment, and the values are for another. Spins are opposed in all of the Mn–V pairs at 5.97 Å and in none of the Mn–Mn pairs at 8.44 Å.", "This is the lowest state found from six collinear starts. The list's distances and energies, per Mn or V atom, are from rougher runs with fewer k-points, on the structure relaxed from parallel spins. With the full k-points, and relaxed only where that promised a gain, this state lies 0.7 meV per Mn or V atom below parallel spins. Relaxing this order promised next to no gain, so its structure is the one to which the parallel start relaxed. In the rougher runs, an opposed order at −0.3 meV per Mn or V atom has a gap in r²SCAN+U that is 0.07 eV wider than parallel spins'. The list leaves out further states, from −0.3 up."]}}